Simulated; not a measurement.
{"reaction": "[Cu(OH)₂(H₂O)₃] + H⁺ + e⁻ ⇌ [Cu(OH)(H₂O)] + 3 H₂O", "what": "Reduction of Cu(II) with only water's ligands, at a net charge of 0, to Cu(I), with a proton for each electron", "about": "An equilibrium in water at 25 °C and infinite dilution, of the sort that decides what wet etches, cleans and polishes dissolve and keep in solution. A complex here has one central atom, and is given in its lowest form found, with whatever number of bound waters that has. Ions and ligands are crossed to fill series, so many of these species would really precipitate, polymerise or react further, or form too slowly to be seen, and none of that is considered.", "series": ["Reduction of M(II) with only water's ligands, at a net charge of 0, to M(I), with a proton for each electron", "Reduction of Cu(II) with only water's ligands, at a net charge of q, to Cu(I), with a proton for each electron"], "method": {"solvent": "There are two models of the water, both inside a continuum. The fuller one gives each solute 12 explicit outer waters, beyond any that are bound to its centre. The other has no outer waters. The continuum has no hydrogen bonds, and hydrates small or highly charged ions too weakly, so without outer waters a reaction that neutralises charge is often too favourable by many powers of ten.", "structures": "The learned potential OrbMol-v2, with a cheap continuum and corrections from DFT, searched the number of bound waters, the donors, the protons' places, the shape and the conformation. The lowest forms were then relaxed in B3LYP-D4 by PySCF, in C-PCM water with SMD's radii, with def2-SVP on H to F, def2-TZVP on heavier atoms (less the main groups' f functions), and diffuse functions on N, chalcogens and halogens. They were ranked by their free energy in ωB97M-V, the main method, less 8 kJ/mol for each bound water, which is our estimate of its gain from outer waters. The lowest was given outer waters, as were any close second and any likely form with one or two more bound waters, which may last only among outer ones. The lowest of those was then taken, by that method and the potential's vibrations, or by DFT's own where those were in doubt. It's used in every method. The model with no outer waters uses the form from which that cluster was begun, which needn't be its own lowest. Except under its clusters, a species is described below as it is with no outer waters.", "outer_waters": "The learned potential searched about 250 arrangements of the outer waters on that form, and B3LYP-D4 relaxed the whole of the likeliest cluster in which the solute keeps its protons and ligands. Its vibrations are from one-sided differences of DFT's forces, less the potential's estimate of their anharmonic error. A solute X has the chemical potential of X(H₂O)₁₂, less that of (H₂O)₁₂ at a twelfth of the liquid's concentration. One minimum so stands for the liquid's many arrangements. Bound waters may come off as it relaxes, which leaves more than 12 outer ones, and those further ones are subtracted at water's own chemical potential. The solute's conformation isn't searched again among the waters, so it may keep an inner hydrogen bond that they would really open. A free ligand, or an ion with only water's ligands, usually has the mean of two or three independent searches. Any CCSD(T) value with outer waters is ωB97M-V's, plus what CCSD(T) changes in the reaction without them, in which each proton is for this counted as H₃O⁺ less H₂O. There is none if a species has another form among the waters.", "free_energies": "All methods share the terms for nuclear motion: a rigid rotor with B3LYP-D4's unscaled harmonic vibrations, from differences of its forces, with Grimme's free-rotor entropy for modes under about 100 cm⁻¹. Small imaginary wavenumbers, which waters' nearly free turns often give, count as real. The terms include the spin's multiplicity and the symmetry number, which for a complex and its clusters is that of its donors on the nearest ideal polyhedron, halved if it's chiral and its ligand isn't. A linear complex has the whole molecule's, if that is larger. Other forms, conformers and orbital degeneracy aren't counted. Solutes are at 1 mol/L, and water is the pure liquid.", "energies": "Final energies are single points by PySCF, in the def2-TZVPD basis with density fitting, in SMD's continuum of water at 25 °C, with SMD18's radii for Br and I and at least 2 Å for each metal. Elements past Kr have def2's scalar-relativistic core potentials, and there is no other relativity, no spin–orbit coupling and no counterpoise correction. The second continuum is C-PCM, with 1.2 times the van der Waals radii (1.32 Å for H, and at least 2.4 Å for metals) and no surface tensions. The values in a vacuum are on the same structures. There most ions with two or more negative charges don't bind their last electrons, which only the basis holds in. Open shells are unrestricted. Several fillings of the centre's open shell were tried where its levels lie close.", "water": "With outer waters, a water molecule's chemical potential is the step from (H₂O)₁₂ to (H₂O)₁₃, by the means of about 16 searches of each. Without them, it's that of one molecule in the continuum, at 55.34 mol/L.", "electrons": "The electron is at the standard hydrogen electrode, with H₂ gas at 1 bar calculated in the same method.", "properties": "Charges, spins and Wiberg's bond orders are of ωB97M-V's orbitals in SMD, in intrinsic atomic orbitals that are built on the free atoms' Hartree–Fock orbitals. The frontier levels are that calculation's too, where the lowest empty one is often a diffuse state, and the dipole is about the centre of mass.", "tests": "Of 464 species that were searched again with twice the starts, 13 came out over 14 kJ/mol lower with outer waters, which is 2.5 powers of ten in a constant, and 13 as much higher. The largest fall was 25 kJ/mol. Of 925 searches of outer waters on ions that had several, 1 ended over 25 kJ/mol above their middle one, or the lower of two. Such a stray is left out, but wouldn't be noticed in a complex with a ligand, which nearly always has only one. In 189 reactions with no outer waters, ωB97M-V/def2-QZVPPD was 2.9 kJ/mol from the main method on average (4.2% of their free energies' mean size). In 189 reactions with no outer waters, ωB97M-V by Psi4 was 0.9 kJ/mol from the main method on average (1.3% of their free energies' mean size).", "runs": "The runs below include those on rival forms, whose warnings needn't apply to the forms that are used."}, "results": [{"model": "with 12 outer waters", "equation": "[Cu(OH)₂(H₂O)₃] + H⁺ + e⁻ ⇌ [Cu(OH)(H₂O)] + 3 H₂O", "known_error": "Against 76 potentials that were measured, or follow from measured constants, ωB97M-V's values with 12 outer waters were 0.20 V off on average (34% of their mean size), with a mean error of +0.12. The other methods' average misses were: PBE0-D3(BJ) 0.19, r²SCAN-D4 0.31, CCSD(T) 0.08 (on 12). Between like-charged cases that differ only in the ion or the ligand, the 104 changes were off by 35% of their measured mean size, and 96% of the 83 of 0.2 V or more had the right sign. Within one oxidation state, the 46 changes were off by 14% of their measured mean size, and 100% of the 35 of 0.2 V or more had the right sign. The check of ωB97M-V, whose marks were 0.3 V, 50% and 85%, was passed. For the 4 with this case's charges, the mean error was +0.08. For the 12 with this ion, the mean error was −0.09, with a standard deviation of 0.09. For the 47 with only water's ligands, the mean error was +0.14, with a standard deviation of 0.27.", "scatter": "Independent searches of one solute's outer waters scatter by about 6 kJ/mol, which here is a standard deviation of about 0.06 in the value.", "standard potential against the hydrogen electrode, in V": {"ωB97M-V": 0.56, "PBE0-D3(BJ)": 0.66, "r²SCAN-D4": 0.33}, "agreement": "The 3 methods agree in sign, and span 0.33, or 59% of ωB97M-V's value. They share the structures and the model of the water, whose errors aren't in that spread."}, {"model": "with no outer waters", "equation": "[Cu(OH)₂(H₂O)₃] + H⁺ + e⁻ ⇌ [Cu(OH)(H₂O)] + 3 H₂O", "known_error": "Against 76 potentials that were measured, or follow from measured constants, ωB97M-V's values with no outer waters were 0.47 V off on average (83% of their mean size), with a mean error of +0.43. The other methods' average misses were: PBE0-D3(BJ) 0.36, r²SCAN-D4 0.27, LC-ωPBE-D3(BJ) 0.44, CCSD(T) 0.29 (on 12). Between like-charged cases that differ only in the ion or the ligand, the 104 changes were off by 29% of their measured mean size, and 99% of the 83 of 0.2 V or more had the right sign. Within one oxidation state, the 46 changes were off by 18% of their measured mean size, and 100% of the 35 of 0.2 V or more had the right sign. The check of ωB97M-V, whose marks were 0.3 V, 50% and 85%, was missed. For the 4 with this case's charges, the mean error was +0.25. For the 12 with this ion, the mean error was +0.38, with a standard deviation of 0.18. For the 47 with only water's ligands, the mean error was +0.43, with a standard deviation of 0.37.", "standard potential against the hydrogen electrode, in V": {"ωB97M-V": 1.02, "PBE0-D3(BJ)": 1.01, "r²SCAN-D4": 0.68, "LC-ωPBE-D3(BJ)": 1.25}, "agreement": "The 4 methods agree in sign, and span 0.57, or 56% of ωB97M-V's value. They share the structures and the model of the water, whose errors aren't in that spread.", "in_another_continuum": {"ωB97M-V in C-PCM": 1.04}}], "change_per_unit_of_pH_V": -0.059, "free_energy's_parts_kJ_per_mol, with H₂ as the reductant": {"ωB97M-V energy in a vacuum": -12.6, "ωB97M-V SMD solvation": -39.0, "B3LYP-D4 nuclear motion, with spin and symmetry": -47.0, "total with no outer waters": -98.7, "ωB97M-V change to the model with outer waters": 44.6, "total with 12 outer waters": -54.1}, "species": [{"species": "[Cu(OH)₂(H₂O)₃]", "spin": "doublet", "spins_tried": ["doublet"], "ωB97M-V_⟨S²⟩": 0.752, "coordination_number": 5, "shape": "square pyramidal", "opposite_each_other": ["H₂O and H₂O", "OH and OH"], "bonds_to_the_centre": [{"donor": "OH", "B3LYP-D4_lengths_Å": [1.898, 1.9], "ωB97M-V_bond_orders": [0.3, 0.29]}, {"donor": "H₂O", "B3LYP-D4_lengths_Å": [2.128, 2.128, 2.382], "ωB97M-V_bond_orders": [0.14, 0.14, 0.06]}], "ωB97M-V_charges_e": {"Cu": 1.42, "H₂O, on average": 0.06, "OH, on average": -0.8}, "ωB97M-V_spin_on_the_centre": 0.75, "most_positive_proton": {"on": "O", "ωB97M-V_charge_e": 0.43, "B3LYP-D4_bond_length_Å": 0.971}, "ωB97M-V_levels_eV": {"highest filled": -9.711, "lowest empty": 0.035}, "ωB97M-V_dipole_D": 4.19, "ωB97M-V_SMD_solvation_energy_kJ_per_mol": -161.6, "B3LYP-D4_zero_point_energy_kJ_per_mol": 254.4, "symmetry_number": 2, "searched": {"relaxations by the learned potential": 264, "constitutions ranked by DFT": 10, "forms that DFT began to relax": 8}, "other_forms": [{"form": "[Cu(OH)₂(H₂O)₂]", "spin": "doublet", "shape": "square planar", "donors": {"OH": 2, "H₂O": 2}, "free_energy_above_it_with_no_outer_waters_kJ_per_mol": {"ωB97M-V": -0.5, "PBE0-D3(BJ)": -3.4, "r²SCAN-D4": -0.1, "LC-ωPBE-D3(BJ)": -5.4}}, {"form": "[Cu(OH)₂(H₂O)]", "spin": "doublet", "shape": "T-shaped", "donors": {"OH": 2, "H₂O": 1}, "free_energy_above_it_with_no_outer_waters_kJ_per_mol": {"ωB97M-V": 14.8, "PBE0-D3(BJ)": 7.7, "r²SCAN-D4": 18.4, "LC-ωPBE-D3(BJ)": 4.4}}], "B3LYP-D4_harmonic_wavenumbers_cm⁻¹": "92i 56 67 71 102 137 141 147 170 178 189 197 222 234 294 298 358 422 435 460 516 537 556 768 808 1565 1571 1572 3746 3747 3762 3814 3815 3824 3824 3841", "B3LYP-D4_atoms_Å": "Cu 0.000 0.000 0.000; O 1.540 0.003 -1.468; O -1.278 -0.683 -1.228; O -0.623 2.280 -0.295; O 1.350 0.386 1.277; O -1.453 -0.332 1.519; H -0.971 2.426 -1.189; H 2.255 0.602 -1.195; H -0.966 -0.587 -2.139; H -2.164 -0.885 1.154; H 0.949 0.597 2.132; H 0.166 2.842 -0.246; H -1.104 -0.828 2.278; H 1.251 0.327 -2.337", "its_clusters_with_outer_waters": [{"hydrogen_bonds_given_to_the_outer_waters": 7, "hydrogen_bonds_taken_from_them": 5, "ωB97M-V_charge_on_them_e": -0.1, "B3LYP-D4_bonds_to_the_centre_Å": {"OH": [1.933, 1.937], "H₂O": [2.068, 2.1, 2.37]}, "ωB97M-V_chemical_potential_less_that_with_no_outer_waters_kJ_per_mol": -30.3}, {"hydrogen_bonds_given_to_the_outer_waters": 8, "hydrogen_bonds_taken_from_them": 6, "ωB97M-V_charge_on_them_e": -0.11, "B3LYP-D4_bonds_to_the_centre_Å": {"OH": [1.932, 1.942], "H₂O": [2.075, 2.082, 2.428]}, "ωB97M-V_chemical_potential_less_that_with_no_outer_waters_kJ_per_mol": -29.7}], "the_first_cluster's_B3LYP-D4_atoms_Å": "Cu 0.000 0.000 0.000; O 1.996 -0.986 -2.862; O -1.334 -0.037 -1.405; O 0.156 2.087 -0.183; O 1.437 0.035 1.293; O -1.672 -0.078 1.677; H -0.527 2.393 -0.830; H 2.435 -0.769 -2.008; H -1.042 -0.593 -2.144; H -2.483 -0.314 1.186; H 1.451 0.884 1.758; H 1.030 2.311 -0.604; H -1.747 0.872 1.914; H 1.868 -0.107 -3.290; O 0.317 -2.041 -0.105; H -0.455 -2.571 -0.421; H 0.550 -2.361 0.798; O -1.775 2.396 -2.071; H -2.675 2.671 -1.841; H -1.714 1.398 -1.867; O -3.358 -1.245 -0.332; H -2.631 -0.727 -0.817; H -4.195 -0.989 -0.747; O -0.895 1.978 -4.657; H -1.237 1.065 -4.812; H -1.281 2.233 -3.786; O -0.361 -2.271 -3.428; H -0.797 -2.714 -2.673; H 0.487 -1.885 -3.097; O -1.224 2.620 2.192; H -1.882 3.307 2.010; H -0.648 2.603 1.397; O 1.256 -2.288 2.470; H 0.554 -2.281 3.137; H 1.357 -1.328 2.180; O 3.343 -0.016 -0.585; H 3.251 0.897 -0.926; H 2.694 -0.030 0.174; O 2.445 2.502 -1.538; H 2.840 3.384 -1.602; H 2.183 2.244 -2.463; O 1.686 1.547 -3.934; H 0.755 1.730 -4.231; H 2.267 1.719 -4.710; O 3.351 2.016 -6.106; H 3.628 1.186 -6.525; H 4.183 2.436 -5.832; O -1.808 -3.324 -1.200; H -2.057 -4.226 -0.946; H -2.537 -2.731 -0.891; O -1.855 -0.598 -4.971; H -1.789 -0.944 -5.874; H -1.315 -1.217 -4.416"}, {"species": "[Cu(OH)(H₂O)]", "spin": "singlet", "coordination_number": 2, "shape": "linear", "opposite_each_other": ["H₂O and OH"], "bonds_to_the_centre": [{"donor": "OH", "B3LYP-D4_lengths_Å": [1.836], "ωB97M-V_bond_orders": [0.33]}, {"donor": "H₂O", "B3LYP-D4_lengths_Å": [1.924], "ωB97M-V_bond_orders": [0.19]}], "ωB97M-V_charges_e": {"Cu": 0.7, "H₂O": 0.11, "OH": -0.81}, "most_positive_proton": {"on": "O", "ωB97M-V_charge_e": 0.446, "B3LYP-D4_bond_length_Å": 0.973}, "ωB97M-V_levels_eV": {"highest filled": -8.976, "lowest empty": 0.593}, "ωB97M-V_dipole_D": 9.76, "ωB97M-V_SMD_solvation_energy_kJ_per_mol": -108.3, "B3LYP-D4_zero_point_energy_kJ_per_mol": 96.3, "symmetry_number": 1, "searched": {"relaxations by the learned potential": 264, "constitutions ranked by DFT": 6, "forms that DFT began to relax": 7}, "B3LYP-D4_harmonic_wavenumbers_cm⁻¹": "76 150 153 406 463 564 668 701 1592 3735 3796 3800", "B3LYP-D4_atoms_Å": "Cu 0.000 0.000 0.000; O -1.619 0.886 0.544; O 1.500 -0.958 -0.453; H -1.495 1.654 1.128; H -2.186 1.198 -0.182; H 2.103 -0.395 -0.961", "forms_compared_with_outer_waters": {"about": "Each is from its own search, and as DFT left it. Their free energies are by ωB97M-V and the learned potential's vibrations, and are unsure by about 10 kJ/mol. ", "forms": [{"form": "[Cu(OH)(H₂O)]", "spin": "singlet", "shape": "linear", "donors": {"H₂O": 1, "OH": 1}, "free_energy_kJ_per_mol": 0}, {"form": "[Cu(OH)(H₂O)₂]", "spin": "singlet", "shape": "T-shaped", "donors": {"H₂O": 2, "OH": 1}, "free_energy_kJ_per_mol": 8}]}, "its_clusters_with_outer_waters": [{"hydrogen_bonds_given_to_the_outer_waters": 3, "hydrogen_bonds_taken_from_them": 2, "ωB97M-V_charge_on_them_e": 0.0, "B3LYP-D4_bonds_to_the_centre_Å": {"OH": [1.854], "H₂O": [1.91]}, "ωB97M-V_chemical_potential_less_that_with_no_outer_waters_kJ_per_mol": -8.6}, {"hydrogen_bonds_given_to_the_outer_waters": 2, "hydrogen_bonds_taken_from_them": 2, "ωB97M-V_charge_on_them_e": -0.04, "B3LYP-D4_bonds_to_the_centre_Å": {"OH": [1.861], "H₂O": [1.905]}, "ωB97M-V_chemical_potential_less_that_with_no_outer_waters_kJ_per_mol": -16.4}], "the_first_cluster's_B3LYP-D4_atoms_Å": "Cu 0.000 0.000 0.000; O -1.581 0.770 0.744; O 1.420 -0.842 -0.844; H -1.520 1.769 0.717; H -2.345 0.539 0.149; H 2.284 -0.398 -0.738; O 4.128 -0.016 -0.318; H 4.314 -0.936 -0.009; H 4.669 0.093 -1.114; O -3.924 -2.362 -1.830; H -4.403 -2.903 -1.185; H -3.011 -2.749 -1.864; O -1.602 0.951 -3.026; H -2.289 0.699 -2.370; H -0.997 0.173 -3.077; O 4.418 -2.611 0.628; H 3.500 -2.946 0.454; H 4.998 -3.161 0.080; O -0.283 3.091 -2.006; H -0.399 3.817 -2.637; H -0.761 2.315 -2.406; O -1.276 3.405 0.496; H -2.108 3.901 0.464; H -0.943 3.387 -0.440; O 0.098 -1.245 -3.048; H 0.633 -1.491 -3.816; H 0.739 -1.072 -2.286; O -3.478 0.190 -1.073; H -3.696 -0.755 -1.300; H -4.326 0.658 -1.035; O -1.341 -3.269 -1.841; H -1.193 -3.154 -0.871; H -0.852 -2.529 -2.277; O 1.795 -3.226 0.155; H 1.627 -3.863 -0.575; H 1.651 -2.311 -0.256; O -0.860 -3.109 0.891; H 0.117 -3.214 0.787; H -1.158 -3.922 1.325; O 0.911 -4.966 -1.877; H 1.356 -4.894 -2.734; H 0.078 -4.449 -1.979"}], "run_times": ["a search by a learned potential (OrbMol-v2, with a cheap continuum), with single points by B3LYP-D4 in C-PCM water in PySCF, 3 runs (3 to 14 atoms): 18 to 159 s each on 8 vCPUs (AMD EPYC).", "relaxation of the likeliest forms by B3LYP-D4 in C-PCM water, in PySCF, 3 runs (14 to 17 atoms): 155 to 454 s each on 8 vCPUs (AMD EPYC, Intel Xeon).", "a search by a learned potential (OrbMol-v2, with a cheap continuum), with single points and forces by B3LYP-D4 in C-PCM water in PySCF, 2 runs (12 to 17 atoms): 88 to 213 s each on 8 vCPUs (AMD EPYC).", "relaxation of the likeliest forms by B3LYP-D4 in C-PCM water, in PySCF, 3 runs (3 to 12 atoms): 17 to 85 s each on 4 vCPUs (AMD EPYC).", "vibrations by B3LYP-D4 in C-PCM water, in PySCF, 5 runs (2 to 11 atoms): 5 to 238 s each on 4 vCPUs (AMD EPYC).", "def2-TZVPD single points in PySCF, in four functionals in SMD water, and in ωB97M-V also in C-PCM and a vacuum, 9 runs (2 to 14 atoms): 5 to 269 s each on 4 vCPUs (AMD EPYC, Intel Xeon).", "vibrations by B3LYP-D4 in C-PCM water, in PySCF (14 atoms): 157 s on 16 vCPUs (AMD EPYC).", "a search for forms with more bound waters by a learned potential (OrbMol-v2, with a cheap continuum), with single points by B3LYP-D4 in C-PCM water in PySCF, 2 runs (12 to 17 atoms): 41 to 48 s each on 8 vCPUs (AMD EPYC).", "a search of outer waters by a learned potential (OrbMol-v2, with a cheap continuum), 10 runs (42 to 53 atoms): 458 to 1,582 s each on 32 vCPUs (AMD EPYC, Intel Xeon).", "relaxation with outer waters by B3LYP-D4 in C-PCM water, in PySCF, 10 runs (42 to 53 atoms): 414 to 1,552 s each on 16 vCPUs (AMD EPYC, Intel Xeon).", "def2-TZVPD single points in PySCF, in three functionals in SMD water, 8 runs (45 to 53 atoms): 671 to 1,485 s each on 16 vCPUs (AMD EPYC, Intel Xeon).", "vibrations with outer waters by B3LYP-D4 in C-PCM water, in PySCF, 8 runs (42 to 53 atoms): 1,145 to 1,940 s each on 32 vCPUs (AMD EPYC, Intel Xeon).", "def2-TZVPD single points in PySCF, in three functionals in SMD water, 2 runs (42 atoms): 1,000 to 1,249 s each on 8 vCPUs (AMD EPYC).", "relaxation by B3LYP-D4 in C-PCM water, in PySCF (2 atoms): 17 s on 4 vCPUs (AMD EPYC)."]}